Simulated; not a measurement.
{"formula": "BaCuMgF7", "space_group": "P2_1/c", "property": "refractive index and optical absorption", "method": {"name": "r²SCAN by independent particles, moved to HSE06's gap, without excitons, local fields, phonons or spin–orbit coupling", "program": "dft", "known_error": "We have no test on magnets, and in our tests on 54 other crystals with direct gaps over 1.2 eV, it missed the refractive index measured below the gap by 3% on average."}, "notes": ["In a magnet one shift for all transitions is crude, and those within an ion's own shell, which colour many such crystals, are missing.", "The onsets share the error of HSE06's gap. In our tests on 44 magnetic insulators of 3d metals, HSE06 missed the measured gap, mostly an edge of absorption, by 0.7 eV on average, and was usually too wide.", "Coordinates of k are in the reciprocal axes of the conventional cell.", "The remaining notes are on the crystal's structure and ground state.", "r²SCAN can choose the wrong magnetic order, or give one to a crystal that really has none."], "caution": "The crystal's structure or ground state is in some doubt; see the notes after the results.", "structure": {"cell": {"a": 5.483, "b": 9.752, "c": 9.509, "beta": 93.07}, "sites": [["Ba", "4e", 0.2385, 0.1804, -0.0005], ["Cu", "4e", 0.3052, 0.6147, 0.1869], ["Mg", "4e", 0.1976, 0.6041, 0.8108], ["F", "4e", 0.0285, 0.7124, 0.2496], ["F", "4e", 0.1199, 0.5423, 0.6256], ["F", "4e", 0.131, 0.0451, 0.6316], ["F", "4e", 0.2411, 0.6905, 0.0024], ["F", "4e", 0.3818, 0.5454, 0.3649], ["F", "4e", 0.3935, 0.0529, 0.3747], ["F", "4e", 0.4764, 0.7216, 0.7467]], "relaxed_in": "r²SCAN", "starting_structure": "a calculated one from the Materials Project"}, "values": {"refractive_index_at_long_wavelengths": 1.61, "electronic_permittivity": 2.58, "refractive_index_at_589_nm": 1.64, "refractive_index_at_589_nm_by_polarisation": {"at 21° from a": 1.62, "along b": 1.64, "at 24° from c": 1.65}, "birefringence_at_long_wavelengths": 0.019, "birefringence_at_589_nm": 0.023, "abbe_number": 23, "onset_of_direct_absorption_at_1_per_μm_eV": 3.67, "onset_above_band_gap_eV": 0.14, "onset_of_direct_absorption_at_10_per_μm_eV": 4.08, "direct_absorption_at_589_nm_per_μm": 0, "efficiency_of_an_ideal_solar_cell_0.5_μm_thick_by_direct_absorption_percent": 0.6}, "ground_state": {"method": "r²SCAN", "program": "dft", "energy_above_hull_meV_per_atom": 0, "magnetic_order": "antiferromagnetic"}, "notes_on_the_results": {"notes": ["Every transition is moved up by 1.73 eV, which makes the least direct gap 3.59 eV, as in HSE06. The band gap in HSE06 is 3.52 eV, and without phonons nothing is absorbed between the two.", "The transition across r²SCAN's least direct gap, at the zone-boundary point k = (0, 0.5, 0), is forbidden or nearly so: its Kane energy 2|p|²/m is under 0.01 eV. No transition at that point up to 3.0 eV higher has a mean Kane energy of 1 eV.", "Some polarisation reaches 1 per μm at 3.60 eV, and at 3.81 eV all of them do, a spread of 0.21 eV. The first polarisation lies at 28° from a and the last along b, 90° apart. In between, the strongest absorption falls back to 0.99 per μm, at 3.78 eV.", "Up to 11 eV, the mean ε₂, smoothed by 0.1 eV, has peaks of 2.2 at 5.1 eV and 3.4 at 6.6 eV.", "The remaining notes are on the crystal's structure and ground state.", "Without a U, the gap in r²SCAN of a compound with moments on an open d shell can be several times too narrow."]}, "run_times": {"this_property": ["HSE06 single point with band energies (40 atoms, 16 k-points, bands at 4 k-points, spin-polarised): 2.5 min on 32 vCPUs (Intel Xeon).", "r²SCAN single point with independent-particle optics (40 atoms, 84 k-points, 308 bands, k·p interpolation between the k-points, spin-polarised): 4.8 min on 16 vCPUs (AMD EPYC).", "r²SCAN single point with independent-particle optics (40 atoms, 84 k-points, 1 k-point for the optics, 75 empty bands, spin-polarised): 3.2 min on 16 vCPUs (AMD EPYC).", "Together these used 3.5 vCPU-hours."]}}